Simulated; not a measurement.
{"formula": "BaSrAs", "space_group": "F-43m", "property": "orbital make-up of the electronic states", "method": {"name": "r²SCAN+rVV10, with Löwdin's projections of the states", "program": "our DFT code", "known_error": "In our tests on 61 crystals, our DFT code and VASP agreed within 0.05 eV on a centre and 1 point on a share nine times in ten, but another choice of orbitals often changes a share by 10 to 60% of itself, and typically moves a centre by 0.1 eV, or by 0.3 for an early metal's d and 0.7 for a metal's p."}, "notes": ["Our DFT code projects the states on free atoms' orbitals, made orthogonal by Löwdin's method, and our own script averages over energy, so counts and shares are approximate.", "A shell's centre is the mean energy of the middle 80% of its filled states, over all its element's atoms, and its marks are the means around their 10% and 90% points. Its count includes its share of the bonds, so a formally empty shell has one too.", "Energies are from the Fermi level, and states are counted down to −17 eV. A shell may have gaps between its marks, so its centre is a mean and needn't be a level. Weight in a distant band can pull a mark far out, and the centre too.", "Densities of states are of both spins, and are converged to about 5%, except beside narrow peaks and in dips. Those at the Fermi level are averaged over about 0.1 eV, so beside a steep edge they take in its tail.", "The rest of the states lies in shells that aren't named, such as most elements' outer s, or in no orbital, as between the atoms. Most metals' empty p shells aren't projected on, so their neighbours' counts and shares take in part of that weight.", "The empty d shells of Ba and Sr are projected on for the shares, and not for the counts.", "The d shells of Ba and Sr are wide enough to take in part of the neighbours' states, so their weight at the Fermi level can be too high.", "These states are calculated without spin–orbit coupling, which would split Ba 5p."], "caution": "The crystal's structure or ground state is in some doubt; see the notes after the results.", "values": {"filled_shells": {"Ba 5p": {"electrons_per_atom": 6.0, "centre_eV": -14.69, "lower_mark_eV": -14.8, "upper_mark_eV": -14.4}, "As 4s": {"electrons_per_atom": 1.8, "centre_eV": -10.67, "lower_mark_eV": -11.4, "upper_mark_eV": -10.6}, "As 4p": {"electrons_per_atom": 4.9, "centre_eV": -2.78, "lower_mark_eV": -3.4, "upper_mark_eV": -2.3}}, "states_at_the_fermi_level_per_eV_per_atom": null, "mean_states_per_eV_per_atom_in_ranges_from_the_fermi_level": {"−1.5 to 0 eV": 0.22, "−0.3 to 0 eV": 0.13, "0 to 0.3 eV": 0.69, "0 to 1.5 eV": 1.1}, "shares_at_the_fermi_level_percent": {"Ba 5d": 45, "Sr 4d": 38, "As 4p": 5, "As 4s": 2, "the rest": 11}, "states_at_the_fermi_level_per_eV_per_atom_of_its_element": null}, "structure": {"cell": {"a": 7.632}, "sites": [["Ba", "4a", 0, 0, 0], ["Sr", "4b", 0.5, 0.5, 0.5], ["As", "4c", 0.25, 0.25, 0.25]], "relaxed_in": "r²SCAN+rVV10", "starting_structure": "a calculated one from the Open Quantum Materials Database"}, "ground_state": {"method": "r²SCAN+rVV10", "program": "our DFT code", "energy_above_hull_meV_per_atom": null, "magnetic_order": "antiferromagnetic"}, "notes_on_the_results": {"notes": ["No value is given for the states at the Fermi level, since the states vary too steeply with energy there for an average to describe them.", "Within 1.5 eV of the Fermi level the density of states, per eV and atom and averaged over about 0.1 eV, is highest (2.22) at +1.25 eV. It stays above half of that from +0.98 to +1.43 eV. Unaveraged, it is under 0.002, as in a gap or a very light band, from about −2.12 to −0.97 eV.", "The remaining notes are on the crystal's structure and ground state.", "The spin density's absolute value adds up to 0.57 μB per formula unit, and the moments within atomic spheres, without their signs, to 0.05. Before it's relaxed, this state lies 12.4 meV per atom below the one without spin. DFT often gives a metal weak moments that the real one lacks, so this one's may not be real.", "In its magnetic order, a distortion shifts atoms by up to 0.01 Å, which is averaged out in the structure that is given.", "The energy above the hull has no value, since the competing phases weren't searched for spins that no one atom holds, which could lower them too. The crystal's state without spin lies at least 76 meV per atom above the hull, by our list of measured and predicted phases in the same method, and perhaps much more."]}, "run_times": {"this_property": ["Our DFT code, r²SCAN+rVV10 single point with density of states, 2 runs (6 atoms, 8×8×8 k-mesh, 15×15×15 k-mesh for the density of states, spin-polarised): 11 to 14 min each on 4 vCPUs (Intel Xeon).", "Our DFT code, r²SCAN+rVV10 single point with density of states, 2 runs (6 atoms, 8×8×8 k-mesh, 15×15×15 k-mesh for the density of states, spin-polarised): 7.7 to 8.5 min each on 16 vCPUs (Intel Xeon).", "Together these used 6.0 vCPU-hours.", "Of these, the runs added for the analysis of the shells (methods run: r²SCAN+rVV10) used 3.2 vCPU-hours.", "Of these, the runs added for the analysis of the Fermi level (methods run: r²SCAN+rVV10) used 2.8 vCPU-hours.", "A calculation may also rest on runs that weren't added for it."]}}